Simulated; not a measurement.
{"formula": "Rb2W2O7", "space_group": "P2_1/c", "property": "relaxed structure and formation energy", "method": {"name": "r²SCAN", "program": "our DFT code", "known_error": "On oxides and halides in our tests, it missed measured formation enthalpies by 0.07 eV per atom and volumes by 1% on average. Its competing phases and elements may have used any of our builds. Put on one zero, their energies agreed within 0.13 meV per atom in nine of ten, but about one magnetic run in fifty ended in another state."}, "notes": ["A learned potential took the relaxation's first steps, and DFT finished it. No distortion of lower symmetry was looked for, except any that an order of spins or orbitals brings, so the crystal may be unstable against one.", "The values with spin–orbit coupling rest on a further run, with no atom moved. All the others leave it out. In our tests on six compounds, our DFT code and VASP differed by 0.01 eV per atom on average in the coupling's effect on the formation energy.", "The hull is built from a list of measured and predicted phases of these elements, in the same method. Most of those were relaxed by a learned potential and then loosely by DFT, which in a few left the potential's cell as it was.", "In our tests the cohesive energies of 22 transition metals missed by 0.4 eV per atom on average, and a compound carries its elements' errors in proportion.", "A label such as O1 counts that element's sites, in the structure's order.", "The formation energy is relative to bcc Rb, bcc W and O₂ molecules.", "The gap in r²SCAN is typically 20 to 30% too narrow, by our tests."], "values": {"formation_energy_eV_per_atom": -2.39, "energy_above_hull_meV_per_atom": 0, "cohesive_energy_eV_per_atom": 5.78, "band_gap_eV": 2.97, "gap_is_direct": false, "least_direct_gap_eV": 3.52, "density_g_per_cm3": 6.34, "volume_Å3_per_atom": 15.49, "magnetic_order": "none", "formation_energy_with_spin_orbit_eV_per_atom": -2.379, "band_gap_with_spin_orbit_eV": 2.94, "least_direct_gap_with_spin_orbit_eV": 3.48, "dimensions_of_bonding": 3, "is_polar": false, "nearest_neighbours_Å": {"W–O": 1.77, "Rb–O": 2.79}, "neighbours": {"Rb": "10 O at 2.79 to 3.35 Å [1 more O at 3.74 Å]", "W": "6 O at 1.77 to 2.17 Å [WO₆ octahedron, uneven bonds, angles 75 to 100°]", "O1": "2 W at 1.94 Å (180° apart) and 4 Rb (2 at 3.28 and 2 at 3.35 Å)", "O2": "2 W at 1.86 and 2.16 Å (105° apart) and 2 Rb at 2.79 and 2.81 Å", "O3": "1 W at 1.77 Å and 4 Rb at 2.94 to 3.02 Å", "O4": "2 W at 1.79 and 2.17 Å (172° apart) and 2 Rb at 3.19 and 3.27 Å"}, "shortest_distances_of_other_pairs_Å": {"W–W": 3.2, "Rb–W": 3.65, "Rb–Rb": 3.75}, "lowest_mixture_of_other_formulas": [{"formula": "Rb2W4O13", "space_group": "P1", "share_of_atoms": 0.576, "formation_energy_eV_per_atom": -2.375, "structure_is_by_analogy": true}, {"formula": "Rb2WO4", "space_group": "C2/m", "share_of_atoms": 0.424, "formation_energy_eV_per_atom": -2.364, "structure_is_from": "the Materials Project"}], "energy_above_that_mixture_meV_per_atom": -19}, "structure": {"cell": {"a": 3.955, "b": 14.24, "c": 6.049, "beta": 90.43}, "sites": [["Rb", "4e", 0.4874, 0.172, 0.1717], ["W", "4e", 0.0575, 0.5622, 0.7837], ["O", "2a", 0, 0, 0], ["O", "4e", 0.006, 0.5779, 0.0871], ["O", "4e", 0.0054, 0.6794, 0.6948], ["O", "4e", 0.491, 0.0532, 0.7236]], "relaxed_in": "r²SCAN", "before_relaxation": {"source": "a calculated one from the Materials Project", "space_group": "P2_1/c", "cell": {"a": 3.938, "b": 14.209, "c": 6.088, "beta": 90.41}, "sites": [["Rb", "4e", 0.4899, 0.1724, 0.1695], ["W", "4e", 0.0521, 0.562, 0.7839], ["O", "2a", 0, 0, 0], ["O", "4e", 0.0052, 0.5785, 0.0873], ["O", "4e", 0.0046, 0.6804, 0.6952], ["O", "4e", 0.4899, 0.0525, 0.7235]]}}, "notes_on_the_results": {"notes": ["Through its 6 O, W shares an edge with 1 W, and corners with 3 W (W–O–W 172 to 180°). That count leaves out Rb.", "Learned potentials relaxed some other structures of this formula and put them higher, and DFT didn't calculate them, so one may still be lower. The nearest are in space groups Cmc2_1 and C2/c, and are estimated to lie about 40 and 75 meV per atom higher.", "The relaxed crystal is itself among the listed phases, one from the Materials Project, and the Materials Project or the COD lists a sample in its space group.", "No moments survive from a start with parallel spins.", "The band gap is indirect, from the zone-boundary point k = (0.5, 0.5, −0.5) to the zone-boundary point k = (0, 0.5, 0.5). The least direct gap lies at the zone-boundary point k = (0, 0, 0.5). Here k is in the reciprocal axes of the conventional cell."]}, "run_times": {"relaxation_and_ground_state": ["The learned potential PET-MAD, first guess at the structure, which DFT may not use (22 atoms): 13 s on 4 vCPUs (AMD EPYC).", "Our DFT code, r²SCAN single point, 2 runs (22 atoms): 14 s (20 k-points) and 28 s (24 k-points, spin-polarised) on 4 vCPUs (AMD EPYC).", "Our DFT code, r²SCAN single point (22 atoms, 112 k-points): 14 s on 16 vCPUs (AMD EPYC).", "Our DFT code, r²SCAN relaxation (22 atoms, 24 k-points, 6 steps): 9 s on 16 vCPUs (AMD EPYC).", "Our DFT code, r²SCAN single point with band energies, 3 runs (22 atoms, 24 k-points): from 9 s (bands at 41 k-points) to 17 s (bands at 79 k-points) on 16 vCPUs (AMD EPYC), summing to 36 s.", "Our DFT code, r²SCAN single point with band energies (22 atoms, 24 k-points, bands at 15 k-points): 20 s on 4 vCPUs (AMD EPYC).", "Our DFT code, r²SCAN+SOC single point with band energies (22 atoms, 20 k-points, bands at 11 k-points): 18 s on 16 vCPUs (AMD EPYC).", "Together these used 26 vCPU-minutes."]}}